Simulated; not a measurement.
{"formula": "Sr4Al5Si6", "space_group": "Cmc2_1", "property": "plasma frequency and Fermi velocity", "method": {"name": "r²SCAN", "program": "The DFT code and BoltzTraP2 26.3.1", "known_error": "In our tests on 28 metals, its plasma frequencies missed the measured ones by 13% in the median and were mostly too high, most of all in the magnets Fe and FeSn, at 1.7 and 2.6 times the measured."}, "notes": ["BoltzTraP2 interpolated the bands from 2828 irreducible k-points. The sums over the Fermi surface are at 300 K, without spin–orbit coupling. The plasma frequency is Drude's, unscreened. All electrons are taken to have one mean free path λ, which isn't calculated. Correlations that make electrons heavier are left out."], "values": {"plasma_frequency_eV": 2.39, "rms_fermi_velocity_1e5_m_per_s": 4.34, "resistivity_times_mean_free_path_1e-16_ohm_m2": 42.4, "lowest_plasma_frequency_eV": 1.49, "highest_plasma_frequency_eV": 3.52, "resistivity_times_mean_free_path_along_best_axis_1e-16_ohm_m2": 22.9, "resistivity_times_mean_free_path_along_worst_axis_1e-16_ohm_m2": 74.4}, "structure": {"cell": {"a": 4.401, "b": 19.433, "c": 16.178}, "sites": [["Sr", "4a", 0, 0.007, 0], ["Sr", "4a", 0, 0.0232, 0.2597], ["Sr", "4a", 0, 0.1741, 0.8107], ["Sr", "4a", 0, 0.1772, 0.4443], ["Al", "4a", 0, 0.1424, 0.1272], ["Al", "4a", 0, 0.2908, 0.1276], ["Al", "4a", 0, 0.3528, 0.7609], ["Al", "4a", 0, 0.3578, 0.4891], ["Al", "4a", 0, 0.4269, 0.1802], ["Si", "4a", 0, 0.1245, 0.6252], ["Si", "4a", 0, 0.2116, 0.9996], ["Si", "4a", 0, 0.2146, 0.2545], ["Si", "4a", 0, 0.4292, 0.6275], ["Si", "4a", 0, 0.4349, 0.8867], ["Si", "4a", 0, 0.4429, 0.3574]], "relaxed_in": "r²SCAN", "starting_structure": "a calculated one from the Alexandria database"}, "ground_state": {"method": "r²SCAN", "program": "dft", "energy_above_hull_meV_per_atom": 87, "magnetic_order": "none"}, "notes_on_the_results": {"notes": ["The plasma frequency is 3.52 eV along a, 1.57 along c and 1.49 along b, with a root mean square of 2.39. On their own k-mesh, these sums have 0.27 states per eV and atom at the Fermi level.", "The resistivity times λ is 22.9 × 10⁻¹⁶ Ω m² along a, 73.2 along b and 74.4 along c, with a harmonic mean of 42.4."]}, "run_times": {"this_property": ["r²SCAN single point with band energies, 13 runs (30 atoms, 80 k-points): from 29 s (bands at 34 k-points) to 4.7 min (bands at 1,131 k-points) on 16 vCPUs, summing to 28 min.", "BoltzTraP2, band interpolation and Boltzmann transport, 6 runs (30 atoms, 8 bands): from 2 s (34 irreducible k-points) to 46 s (2,828 irreducible k-points) on 4 vCPUs (AMD EPYC), summing to 66 s.", "Together these used 7.5 vCPU-hours."]}}